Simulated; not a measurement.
{"formula": "LiMgSbO4", "space_group": "Imma", "property": "spin–orbit splittings at the band edges", "method": {"name": "r²SCAN with spin–orbit coupling", "program": "dft", "known_error": "In our tests on 11 semiconductors with no atom heavier than tellurium, r²SCAN's split-off energies were typically 5% under the measured ones (in Carrier and Wei, arXiv:cond-mat/0403409), while its gaps are usually too narrow, and its spin splittings have had only one test against measurement (Sakano et al., arXiv:1205.3005)."}, "notes": ["The bands, and so the gap, were made self-consistent with spin–orbit coupling, with no atom moved.", "The crystal has an inversion, which with time reversal keeps every level twofold, so no band's spins are split.", "Coordinates of k are in the reciprocal axes of the conventional cell.", "The remaining notes are on the crystal's structure and ground state.", "The gap in r²SCAN is typically 20 to 30% too narrow, by our tests."], "structure": {"cell": {"a": 6.015, "b": 6.136, "c": 8.593}, "sites": [["Li", "4e", 0, 0.25, 0.6473], ["Mg", "4c", 0.25, 0.25, 0.25], ["Sb", "4a", 0, 0, 0], ["O", "8h", 0, 0.0199, 0.2249], ["O", "8i", 0.2249, 0.25, 0.0022]], "relaxed_in": "r²SCAN", "starting_structure": "a calculated one from the Alexandria database"}, "values": {"r²SCAN_gap_without_the_coupling_eV": 3.32, "r²SCAN_gap_with_the_coupling_eV": 3.33, "valence_top_at": "near k = (0, 0, 0.75)", "conduction_bottom_at": "Γ", "valence_spin_splitting_meV": 0, "valence_spin_splitting_coefficient_α_eV_Å": 0, "conduction_spin_splitting_meV": 0, "conduction_spin_splitting_coefficient_α_eV_Å": 0}, "ground_state": {"method": "r²SCAN", "program": "dft", "energy_above_hull_meV_per_atom": 22, "magnetic_order": "none"}, "notes_on_the_results": {"notes": ["Without the coupling, neither edge is a threefold level that lies clear of the other bands, so no split-off energy is given."]}, "run_times": {"this_property": ["r²SCAN+SOC single point with band energies (14 atoms, 4×4×4 k-mesh, with a search for the band edges over many further k-points): 7 s on 16 vCPUs (Intel Xeon)."]}}